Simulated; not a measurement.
{"formula": "As2Se3", "space_group": "Pnma", "property": "orbital make-up of the electronic states", "method": {"name": "r²SCAN+rVV10, with Löwdin's projections of the states", "program": "our DFT code", "known_error": "In our tests on 61 crystals, our DFT code and VASP agreed within 0.05 eV on a centre and 1 point on a share nine times in ten, but another choice of orbitals often changes a share by 10 to 60% of itself, and typically moves a centre by 0.1 eV, or by 0.3 for an early metal's d and 0.7 for a metal's p."}, "notes": ["Our DFT code projects the states on free atoms' orbitals, made orthogonal by Löwdin's method, and our own script averages over energy, so counts and shares are approximate.", "A shell's centre is the mean energy of the middle 80% of its filled states, over all its element's atoms, and its marks are the means around their 10% and 90% points. Its count includes its share of the bonds, so a formally empty shell has one too.", "Energies are from the valence-band top, and states are counted down to −17 eV. A shell may have gaps between its marks, so its centre is a mean and needn't be a level. Weight in a distant band can pull a mark far out, and the centre too.", "The shares of the highest filled and the lowest empty state are means over any states that are degenerate with them. Those within 0.3 eV can differ, since a flatter band nearby can outweigh that state.", "The rest of the states lies in shells that aren't named, such as most elements' outer s, or in no orbital, as between the atoms.", "These states are calculated without spin–orbit coupling, which would split Se 4p."], "caution": "The crystal's structure or ground state is in some doubt; see the notes after the results.", "structure": {"cell": {"a": 11.735, "b": 3.711, "c": 11.447}, "sites": [["As", "4c", 0.0521, 0.25, 0.1738], ["As", "4c", 0.3696, 0.25, 0.9599], ["Se", "4c", 0.0564, 0.25, 0.6239], ["Se", "4c", 0.2081, 0.25, 0.313], ["Se", "4c", 0.3675, 0.25, 0.5557]], "relaxed_in": "r²SCAN+rVV10", "starting_structure": "a calculated one from the Open Quantum Materials Database"}, "values": {"filled_shells": {"As 4s": {"electrons_per_atom": 1.9, "centre_eV": -10.28, "lower_mark_eV": -14.7, "upper_mark_eV": -2.6}, "As 4p": {"electrons_per_atom": 2.8, "centre_eV": null, "lower_mark_eV": null, "upper_mark_eV": -1.8}, "Se 4p": {"electrons_per_atom": 4.3, "centre_eV": -2.64, "lower_mark_eV": -6.5, "upper_mark_eV": -0.5}}, "shares_within_0.3_eV_of_the_valence_band_top_percent": {"Se 4p": 83, "As 4s": 10, "As 4p": 5, "the rest": 2}, "shares_within_0.3_eV_of_the_conduction_band_bottom_percent": {"As 4p": 56, "Se 4p": 25, "As 4s": 4, "the rest": 16}, "shares_of_the_highest_filled_state_percent": {"Se 4p": 85, "As 4s": 11, "As 4p": 3, "the rest": 2}, "shares_of_the_lowest_empty_state_percent": {"As 4p": 55, "Se 4p": 24, "As 4s": 5, "the rest": 16}}, "ground_state": {"method": "r²SCAN+rVV10", "program": "our DFT code", "energy_above_hull_meV_per_atom": 34, "magnetic_order": "none"}, "notes_on_the_results": {"notes": ["Part of As 4p lies far down, among the s bands, which pull its lower mark down to −10.9 eV, and can pull its centre too, which comes out at −4.16 eV, so neither is given as a value.", "The remaining notes are on the crystal's structure and ground state.", "The crystal lies 34 meV per atom above another structure of this formula, a measured one (COD 9011471) in space group P2_1/c, whose strongest bonds, judged by their lengths, form layers.", "At its size, the gap in r²SCAN+rVV10 is typically 20 to 40% too narrow, by our tests, and can be under half the real one."]}, "run_times": {"this_property": ["Our DFT code, r²SCAN+rVV10 single point with density of states (20 atoms, 72 k-points, 375-point k-mesh for the density of states): 54 s on 16 vCPUs (AMD EPYC)."]}}